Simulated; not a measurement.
{"formula": "Ca5Al2Bi6", "space_group": "Pbam", "property": "plasma frequency and Fermi velocity", "method": {"name": "r²SCAN+rVV10", "program": "The DFT code and BoltzTraP2 26.3.1", "known_error": "In our tests on 28 metals, its plasma frequencies missed the measured ones by 13% in the median and were mostly too high, most of all in the magnets Fe and FeSn, at 1.7 and 2.6 times the measured."}, "notes": ["BoltzTraP2 interpolated the bands from 2325 irreducible k-points. The sums over the Fermi surface are at 300 K, without spin–orbit coupling. The plasma frequency is Drude's, unscreened. All electrons are taken to have one mean free path λ, which isn't calculated. Correlations that make electrons heavier are left out."], "values": {"plasma_frequency_eV": 1.73, "rms_fermi_velocity_1e5_m_per_s": 4.37, "resistivity_times_mean_free_path_1e-16_ohm_m2": 76.9, "lowest_plasma_frequency_eV": 0.92, "highest_plasma_frequency_eV": 2.16, "resistivity_times_mean_free_path_along_best_axis_1e-16_ohm_m2": 57.0, "resistivity_times_mean_free_path_along_worst_axis_1e-16_ohm_m2": 216}, "structure": {"cell": {"a": 7.496, "b": 23.339, "c": 4.534}, "sites": [["Ca", "2a", 0, 0, 0], ["Ca", "4g", 0.0426, 0.4109, 0], ["Ca", "4g", 0.2344, 0.2457, 0], ["Al", "4h", 0.1867, 0.1215, 0.5], ["Bi", "4g", 0.0298, 0.8638, 0], ["Bi", "4h", 0.0076, 0.6883, 0.5], ["Bi", "4h", 0.2038, 0.5034, 0.5]], "relaxed_in": "r²SCAN+rVV10", "starting_structure": "a calculated one from the Materials Project"}, "ground_state": {"method": "r²SCAN+rVV10", "program": "dft", "energy_above_hull_meV_per_atom": 0, "magnetic_order": "none"}, "notes_on_the_results": {"notes": ["The plasma frequency is 2.16 eV along a, 1.86 along c and 0.92 along b, with a root mean square of 1.73. On their own k-mesh, these sums have 0.18 states per eV and atom at the Fermi level.", "The resistivity times λ is 57.0 × 10⁻¹⁶ Ω m² along a, 59.3 along c and 216 along b, with a harmonic mean of 76.9."]}, "run_times": {"this_property": ["r²SCAN+rVV10 single point with band energies, 13 runs (26 atoms, 60 k-points): from 30 s (bands at 33 k-points) to 3.6 min (bands at 910 k-points) on 16 vCPUs (AMD EPYC), summing to 25 min.", "BoltzTraP2, band interpolation and Boltzmann transport, 6 runs (26 atoms, 8 bands): from 2 s (66 irreducible k-points) to 28 s (2,325 irreducible k-points) on 4 vCPUs (AMD EPYC), summing to 47 s.", "Together these used 6.7 vCPU-hours."]}}